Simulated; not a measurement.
{"formula": "C6H6Cl2KNO3S", "space_group": "P2_1/c", "property": "band gap under pressure", "method": {"name": "r²SCAN+rVV10, from cells of slightly less and more volume with the shape and atoms relaxed, at 0 K", "program": "dft", "known_error": "In our tests of r²SCAN on nine mostly stiff crystals without moments, the gap's dE/d ln V was on average 1.0 eV from the measured one and its dE/dP 7 meV per GPa, though a soft crystal's error per GPa can be many times that."}, "notes": ["Its molecules, chains or layers are only weakly bound to one another, so the modulus, and any slope per GPa, is rough.", "The remaining notes are on the crystal's structure and ground state.", "The gap in r²SCAN+rVV10 is typically 20 to 30% too narrow, by our tests."], "caution": "Some of these results are doubtful; see the notes after them.", "structure": {"cell": {"a": 15.338, "b": 9.75, "c": 6.674, "beta": 100.08}, "sites": [["K", "4e", 0.0615, 0.1112, 0.3766], ["C", "4e", 0.2687, 0.055, 0.8824], ["C", "4e", 0.3046, 0.5595, 0.3019], ["C", "4e", 0.3149, 0.1779, 0.9104], ["C", "4e", 0.3881, 0.551, 0.2501], ["C", "4e", 0.3989, 0.1867, 0.8603], ["C", "4e", 0.4347, 0.0719, 0.7824], ["O", "4e", 0.0516, 0.7001, 0.8651], ["O", "4e", 0.0995, 0.0045, 0.7707], ["O", "4e", 0.1476, 0.1701, 0.0486], ["N", "4e", 0.1631, 0.5903, 0.5964], ["H", "4e", 0.0786, 0.6653, 0.7533], ["H", "4e", 0.0981, 0.7568, 0.9427], ["H", "4e", 0.2683, 0.6554, 0.2826], ["H", "4e", 0.2856, 0.2662, 0.971], ["H", "4e", 0.4174, 0.6395, 0.1901], ["H", "4e", 0.4358, 0.2182, 0.3818], ["S", "4e", 0.1629, 0.0404, 0.9518], ["Cl", "4e", 0.2407, 0.5647, 0.8216], ["Cl", "4e", 0.4586, 0.5804, 0.7703]], "relaxed_in": "r²SCAN+rVV10", "starting_structure": "a measured one from the Crystallography Open Database"}, "values": {"gap_slope_with_pressure_meV_per_GPa": -23.1, "gap_slope_with_log_volume_eV": 0.36, "least_direct_gap_slope_with_log_volume_eV": -0.05, "hydrostatic_bulk_modulus_GPa": 15.6}, "ground_state": {"method": "r²SCAN+rVV10", "program": "dft", "energy_above_hull_meV_per_atom": 356, "band_gap_eV": 3.41, "magnetic_order": "none"}, "notes_on_the_results": {"notes": ["With 2% less and more volume (steps of 0.02 in ln V), and the shape and atoms relaxed, the pressure changes by +0.34 and −0.29 GPa, which is a bulk modulus of 15.6 GPa. Each 1% of volume changes a by 0.18%, b by 0.51% and c by 0.28%, and the angles too.", "The r²SCAN+rVV10 gap changes by −8 meV when squeezed and by +7 meV when stretched, so dE/d ln V is 0.36 eV and dE/dP is −23.1 meV per GPa.", "The least direct gap changes by +1 meV when squeezed and by −1 meV when stretched, so its dE/d ln V is −0.05 eV and its dE/dP is 3.2 meV per GPa.", "A slope of under 1 eV in the volume is within the method's error, so even its sign is unsure.", "The remaining notes are on the crystal's structure and ground state.", "Its volume ends 6% smaller than in the measured structure from which it began. The calculation leaves out thermal and zero-point expansion."]}, "run_times": {"this_property": ["r²SCAN+rVV10 relaxation in a fixed cell, 7 runs (80 atoms, 40 k-points): from 37 s (1 step) to 3.4 min (10 steps) on 16 vCPUs, summing to 15 min.", "r²SCAN+rVV10 single point with band energies, 3 runs (80 atoms, 12 k-points, bands at 41 k-points): 25 to 70 s each on 16 vCPUs, summing to 2.2 min.", "Together these used 4.5 vCPU-hours."]}}